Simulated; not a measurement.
{"material": "amorphous SiO₂/largely crystalline HfO₂ with an oxide layer of 50% Sc and 50% Tc", "family": "dipole layers between amorphous silica and largely crystalline hafnia", "design": {"dopant": "Sc", "codopant": "Tc", "share": 50}, "added_cations_1e14_per_cm2": {"Sc": 3.63, "Tc": 3.63}, "method": "Learned potentials made this structure. NEP89 quenched the two films, and PET-MAD relaxed them, and then, with every mass set to 25 u, melted the middle of the stack at 5000 K, held it at 3200 K for 4.5 ps, cooled it to 1400 K in 9 ps and then to 100 K, and relaxed it. r²SCAN at 500 eV (PAW, Γ point, dipole correction) then relaxed it for up to 12 steps, towards 0.12 eV/Å. Atoms tagged 0 stayed where the potentials put them, and those tagged 2 moved as one body. The undoped stacks' and crystalline oxides' values were calculated beforehand in the DFT code, with the same PAW files. A threshold shift is the vacuum step of a blank, which is the same stack with a layer of HfO₂, less this stack's. In trials with Tc alone, no chain of bonds joined the silica to the hafnia in 8 of 11 cells. The shift of such a cell is that of two separate faces with the oxide between them, and not of a bonded gate stack.", "check_against_measurements": "This method missed its check: for six elements, differences between mean shifts were 0.32 V off, where 0.25 was allowed and predicting no change gives 0.44. That supports a large change's direction, and not its size. The other quantities are unchecked. Measured with Sc alone, in other stacks: −0.05 V for a whole film of its oxide, with fixed charge taken out (Adachi et al., ECS Transactions 11(4), 157, 2007). No measured shift was compared for Tc.", "limits": "There is no silicon channel, gate metal or fixed charge, and the layer was put at the interface by hand. The potentials have no explicit long-range electrostatics. PET-MAD's energies favour large dipoles more than r²SCAN's do, so it probably exaggerates differences between layers. The slab's free faces can set its gap. The melt's height is fixed by an assumed volume for each oxide, which the added thickness mostly repeats.", "note": "This is one small glass. Its step scatters from glass to glass by 0.6 to 1.2 V, depending on the layer, so only the mean of many is a prediction. A state's shares are as the DFT code divides it among the atoms, and another division would give other shares.", "zero_of_the_shifts": "The blank only adds HfO₂ to HfO₂, which should shift nothing, yet its vacuum step lies 0.26 ± 0.05 V from that of the stack with no layer, for an unknown cause. So the zero of these shifts is unsure by about that much, and those from the blank were mostly more negative than the measured ones. This layer's mean shift is negative from the blank and positive from the stack with no layer, so the calculation doesn't show which way it moves a threshold.", "threshold_shift_of_all_cells_V": {"mean": -0.241, "standard_error": 0.084, "cells": 105, "mean_from_the_stack_with_no_layer": 0.039}, "left_out_of_the_mean_because": "the gap was under 0.2 eV", "r2SCAN": {"vacuum_step_hafnia_less_silica_eV": -0.436, "slab_gap_eV": 0.061, "highest_filled_state_shares": {"Si": 0.0, "O": 0.96, "Hf": 0.04, "Tc": 0.0, "Sc": 0.0}, "lowest_empty_state_shares": {"Si": 0.01, "O": 0.48, "Hf": 0.0, "Tc": 0.5, "Sc": 0.01}, "threshold_shift_V": -1.706, "largest_force_left_eV_per_angstrom": 0.719, "dopants": {"Sc": {"effective_coordination_number": 5.19, "oxygen_bond_angstrom": 2.095, "share_of_its_oxygens_on_Si": 0.3, "share_of_its_oxygens_on_Hf": 0.57}, "Tc": {"effective_coordination_number": 4.06, "oxygen_bond_angstrom": 1.742, "share_of_its_oxygens_on_Si": 0.18, "share_of_its_oxygens_on_Hf": 0.35}}, "Si_O_Si_bridges": 41, "oxygens_on_one_Si": 13, "O_O_bonds": 0}, "structure_from_the_learned_potentials": {"cell_angstrom": [10.5, 10.5, 31.0], "elements": "Si Si O O O Si O Si Si O O Si O O Si O O O O O O Si O O Si Si Si Si O O O Si O O O O Si O Si O O O O O Si O O O Si O O Si O Si O O Si O O O Si O Si O O O O O Si O Si O Hf O Hf O O O O O O O O O Hf Hf Hf Hf O O O O O O O Hf Hf Hf O O O O O Hf Hf O O O O Hf O Hf O O O Hf O Hf Hf O Hf O O Hf O O O O Hf Hf Hf O Hf O O O O O Hf O Hf O O O O O O O O O O O O Tc O Tc Sc O O O Tc O Sc O O Sc Sc O O O Tc O", "tags": "1101001110111000010010110100001001100010000000110111110001011111001110111111111111212121212221121122212222212222121221221212122121211121211112221111111111111111111111111111", "positions_angstrom": [[1.514, 4.132, 16.664], [3.12, 4.98, 11.822], [6.332, 1.3, 5.384], [6.051, 2.625, 13.622], [5.314, 8.679, 8.591], [4.929, 1.329, 6.237], [4.601, 10.362, 14.865], [8.4, 4.376, 10.712], [3.967, 9.709, 13.482], [9.841, 3.925, 7.111], [7.11, 3.988, 11.605], [5.283, 0.413, 11.026], [10.092, 5.572, 13.948], [1.359, 10.039, 5.63], [8.41, 9.022, 7.578], [3.289, 8.158, 5.81], [5.456, 6.79, 6.607], [8.635, 5.973, 11.002], [3.045, 9.826, 7.823], [9.927, 9.384, 7.149], [3.642, 6.079, 10.628], [8.284, 3.799, 7.572], [1.112, 1.674, 11.418], [6.382, 5.799, 17.124], [10.483, 0.13, 6.275], [9.299, 9.394, 13.239], [7.74, 1.018, 6.158], [6.879, 6.454, 7.301], [4.402, 2.863, 6.317], [0.426, 1.409, 7.146], [9.759, 3.636, 11.245], [3.821, 6.833, 6.59], [3.861, 0.31, 5.547], [5.519, 1.985, 11.118], [9.604, 8.29, 14.476], [8.003, 7.577, 6.973], [0.567, 2.962, 7.537], [3.082, 6.84, 8.068], [0.724, 3.102, 10.749], [7.867, 2.301, 7.144], [8.279, 9.181, 9.17], [9.19, 0.723, 5.404], [6.716, 6.516, 8.921], [3.444, 5.372, 5.963], [4.472, 10.071, 8.596], [1.948, 3.514, 6.962], [5.24, 10.277, 12.536], [4.013, 0.048, 10.088], [2.856, 9.693, 6.193], [8.506, 0.792, 18.04], [10.231, 0.478, 15.681], [3.922, 5.934, 9.107], [2.629, 5.743, 13.089], [0.984, 1.47, 15.568], [8.104, 3.951, 9.164], [0.556, 2.949, 9.155], [3.469, 4.04, 6.913], [7.581, 6.801, 13.338], [7.447, 10.14, 6.94], [2.672, 6.105, 18.503], [5.794, 3.213, 12.143], [2.714, 10.389, 12.708], [7.949, 7.217, 11.768], [8.976, 8.459, 11.959], [3.98, 4.497, 8.418], [5.157, 0.792, 7.771], [1.946, 4.128, 11.071], [6.496, 10.221, 10.269], [1.336, 0.732, 12.712], [7.414, 4.981, 6.876], [6.708, 8.687, 9.663], [0.098, 10.207, 12.813], [7.661, 6.926, 21.515], [10.229, 0.207, 20.617], [8.728, 9.97, 19.554], [8.892, 5.363, 21.418], [6.842, 0.236, 19.834], [1.432, 1.645, 14.022], [7.547, 3.218, 19.38], [3.804, 7.743, 16.52], [10.13, 2.876, 19.523], [9.263, 2.749, 21.957], [2.332, 9.504, 25.608], [5.808, 8.023, 21.884], [2.33, 2.82, 24.082], [5.157, 9.135, 16.556], [5.829, 8.069, 24.088], [8.567, 10.13, 16.276], [4.08, 6.666, 23.602], [3.972, 7.711, 19.948], [9.331, 9.5, 25.613], [7.579, 9.188, 23.795], [2.329, 1.444, 25.555], [9.443, 7.92, 21.97], [5.875, 2.77, 21.939], [4.082, 0.155, 25.18], [0.44, 1.896, 21.286], [6.538, 1.588, 18.253], [2.33, 6.694, 25.558], [0.58, 9.187, 23.792], [0.583, 6.667, 23.601], [7.598, 4.727, 14.93], [0.58, 3.938, 23.79], [5.83, 2.821, 24.082], [7.581, 0.153, 25.181], [2.328, 4.252, 25.609], [7.578, 6.668, 23.602], [5.873, 8.524, 18.335], [4.079, 1.416, 23.598], [7.58, 5.404, 25.181], [0.582, 1.416, 23.597], [9.33, 2.82, 24.082], [6.285, 5.46, 21.233], [5.831, 4.249, 25.611], [2.79, 9.569, 18.478], [4.08, 5.404, 25.183], [7.581, 1.416, 23.598], [5.338, 9.155, 20.226], [0.581, 5.403, 25.18], [9.331, 6.691, 25.555], [2.328, 4.26, 19.478], [4.08, 3.938, 23.794], [2.336, 7.389, 22.001], [9.33, 8.07, 24.086], [4.191, 0.186, 20.758], [4.083, 9.19, 23.791], [9.33, 1.44, 25.551], [2.711, 3.399, 17.543], [2.331, 8.07, 24.085], [3.168, 1.24, 18.189], [0.581, 0.155, 25.178], [3.767, 4.48, 20.737], [4.11, 2.115, 21.205], [7.728, 8.159, 19.92], [5.83, 9.498, 25.616], [4.823, 5.201, 14.968], [9.331, 4.25, 25.609], [2.271, 2.528, 22.048], [7.528, 3.82, 21.316], [4.769, 2.304, 19.208], [0.557, 6.723, 21.505], [5.831, 1.438, 25.55], [7.581, 3.938, 23.792], [5.827, 6.689, 25.557], [8.882, 6.49, 16.325], [8.621, 5.629, 18.767], [3.795, 8.168, 13.715], [1.015, 7.814, 19.675], [2.184, 0.954, 16.51], [6.946, 0.842, 16.151], [2.125, 2.094, 19.733], [5.882, 3.151, 16.683], [4.468, 4.122, 12.076], [6.163, 4.648, 15.879], [0.967, 5.01, 20.65], [2.254, 7.847, 18.415], [7.583, 7.499, 17.888], [0.615, 3.003, 15.951], [1.272, 7.897, 17.054], [8.71, 3.406, 17.069], [9.28, 4.041, 18.508], [4.933, 0.385, 17.64], [6.361, 0.81, 14.248], [7.059, 8.571, 16.073], [9.075, 8.87, 17.834], [3.158, 6.589, 14.813], [4.211, 6.39, 21.456], [6.644, 7.81, 11.046], [8.127, 10.285, 13.923], [1.965, 5.348, 15.783], [8.927, 6.537, 14.615], [0.494, 4.653, 17.898]]}, "structure_after_r2SCAN": {"cell_angstrom": [10.5, 10.5, 31.0], "elements": "Si Si O O O Si O Si Si O O Si O O Si O O O O O O Si O O Si Si Si Si O O O Si O O O O Si O Si O O O O O Si O O O Si O O Si O Si O O Si O O O Si O Si O O O O O Si O Si O Hf O Hf O O O O O O O O O Hf Hf Hf Hf O O O O O O O Hf Hf Hf O O O O O Hf Hf O O O O Hf O Hf O O O Hf O Hf Hf O Hf O O Hf O O O O Hf Hf Hf O Hf O O O O O Hf O Hf O O O O O O O O O O O O Tc O Tc Sc O O O Tc O Sc O O Sc Sc O O O Tc O", "tags": "1101001110111000010010110100001001100010000000110111110001011111001110111111111111212121212221121122212222212222121221221212122121211121211112221111111111111111111111111111", "positions_angstrom": [[1.271, 4.624, 16.721], [3.123, 4.97, 11.835], [6.332, 1.3, 5.384], [6.093, 2.629, 13.586], [5.314, 8.679, 8.591], [4.929, 1.329, 6.237], [4.494, 10.405, 14.838], [8.364, 4.47, 10.687], [3.782, 9.892, 13.444], [9.841, 3.925, 7.111], [7.086, 4.066, 11.586], [5.27, 0.433, 11.018], [9.802, 5.47, 14.234], [1.359, 10.039, 5.63], [8.41, 9.022, 7.578], [3.289, 8.158, 5.81], [5.456, 6.79, 6.607], [8.6, 6.072, 10.999], [3.045, 9.826, 7.823], [9.927, 9.384, 7.149], [3.639, 6.064, 10.635], [8.284, 3.799, 7.572], [0.839, 1.775, 11.558], [6.031, 6.006, 17.318], [10.483, 0.13, 6.275], [9.282, 9.442, 13.345], [7.74, 1.018, 6.158], [6.879, 6.454, 7.301], [4.402, 2.863, 6.317], [0.426, 1.409, 7.146], [9.746, 3.805, 11.215], [3.821, 6.833, 6.59], [3.861, 0.31, 5.547], [5.555, 1.998, 11.094], [9.562, 8.19, 14.483], [8.003, 7.577, 6.973], [0.567, 2.962, 7.537], [3.082, 6.84, 8.068], [0.667, 3.171, 10.752], [7.867, 2.301, 7.144], [8.279, 9.181, 9.17], [9.19, 0.723, 5.404], [6.716, 6.516, 8.921], [3.444, 5.372, 5.963], [4.472, 10.071, 8.596], [1.948, 3.514, 6.962], [5.151, 10.296, 12.527], [4.006, 0.065, 10.078], [2.856, 9.693, 6.193], [8.12, 1.029, 18.211], [10.012, 0.854, 16.001], [3.916, 5.933, 9.112], [2.655, 5.718, 13.122], [0.791, 1.809, 15.792], [8.104, 3.951, 9.164], [0.556, 2.949, 9.155], [3.469, 4.04, 6.913], [7.53, 6.889, 13.352], [7.447, 10.14, 6.94], [2.294, 6.442, 19.114], [5.806, 3.228, 12.121], [2.708, 10.896, 12.771], [7.918, 7.301, 11.773], [8.902, 8.572, 12.032], [3.98, 4.497, 8.418], [5.157, 0.792, 7.771], [1.947, 4.118, 11.081], [6.487, 10.224, 10.278], [1.199, 0.934, 12.882], [7.414, 4.981, 6.876], [6.697, 8.698, 9.65], [0.146, 10.201, 13.041], [7.301, 7.14, 21.701], [9.924, 0.525, 20.761], [8.446, 10.234, 19.752], [8.583, 5.58, 21.615], [6.546, 0.497, 20.065], [1.171, 1.811, 14.218], [7.15, 3.423, 19.52], [4.063, 7.877, 16.098], [9.69, 3.068, 19.503], [8.909, 2.973, 22.097], [1.975, 9.654, 25.777], [5.41, 8.207, 21.999], [1.973, 2.97, 24.252], [5.15, 9.358, 16.592], [5.473, 8.219, 24.257], [8.38, 10.396, 16.521], [3.724, 6.816, 23.771], [3.53, 8.209, 20.067], [8.975, 9.65, 25.782], [7.223, 9.338, 23.965], [1.973, 1.594, 25.724], [9.101, 8.056, 22.158], [5.568, 2.958, 22.11], [3.726, 0.305, 25.349], [0.117, 2.232, 21.41], [6.157, 1.84, 18.519], [1.974, 6.845, 25.727], [0.224, 9.338, 23.962], [0.226, 6.817, 23.77], [7.195, 5.06, 15.04], [0.223, 4.088, 23.959], [5.474, 2.971, 24.252], [7.225, 0.304, 25.35], [1.971, 4.403, 25.778], [7.222, 6.818, 23.771], [5.623, 8.637, 18.451], [3.722, 1.567, 23.768], [7.224, 5.554, 25.35], [0.226, 1.566, 23.766], [8.974, 2.97, 24.251], [5.977, 5.666, 21.336], [5.475, 4.399, 25.781], [2.031, 9.989, 19.142], [3.723, 5.554, 25.352], [7.225, 1.566, 23.767], [5.136, 9.419, 20.335], [0.224, 5.554, 25.349], [8.974, 6.841, 25.724], [2.094, 4.464, 19.646], [3.724, 4.088, 23.964], [1.944, 7.352, 22.074], [8.974, 8.22, 24.256], [3.926, 0.442, 20.846], [3.727, 9.34, 23.96], [8.974, 1.59, 25.72], [2.471, 4.086, 17.649], [1.975, 8.221, 24.254], [2.853, 1.235, 18.545], [0.225, 0.305, 25.348], [3.467, 4.64, 20.994], [3.799, 2.344, 21.439], [7.389, 8.458, 20.141], [5.473, 9.648, 25.786], [4.418, 5.198, 15.236], [8.974, 4.401, 25.779], [1.943, 2.672, 22.215], [7.184, 4.019, 21.452], [4.387, 2.518, 19.376], [0.076, 6.667, 21.715], [5.475, 1.588, 25.719], [7.224, 4.088, 23.962], [5.471, 6.84, 25.727], [8.66, 6.57, 16.447], [8.231, 5.819, 18.977], [3.238, 8.422, 13.498], [0.275, 7.952, 19.957], [1.982, 1.336, 16.782], [6.61, 0.815, 16.185], [1.723, 2.396, 19.818], [5.69, 3.283, 16.838], [4.461, 4.102, 12.079], [5.831, 4.837, 16.104], [0.555, 4.943, 20.788], [1.799, 8.172, 19.08], [7.368, 7.71, 18.091], [0.476, 3.387, 16.04], [1.4, 8.209, 17.442], [8.367, 3.688, 17.127], [9.021, 4.329, 18.527], [4.616, 0.451, 17.903], [6.285, 0.816, 14.23], [7.044, 8.694, 16.24], [8.859, 9.125, 18.07], [2.97, 6.856, 14.754], [3.792, 6.604, 21.637], [6.602, 7.845, 11.05], [8.132, 10.316, 14.066], [1.55, 5.896, 15.832], [8.709, 6.591, 14.746], [0.092, 5.039, 17.927]]}, "run_times": ["melt and quench of 2 cells with the learned potential PET-MAD, 64 runs (172 atoms): 2,296 to 7,483 s each on 4 vCPUs (AMD EPYC, Intel Xeon).", "r²SCAN relaxation, 128 runs (172 atoms): 174 to 1,281 s each on 16 vCPUs (AMD EPYC, Intel Xeon).", "HSE06 single point, 4 runs (172 atoms): 741 to 2,002 s each on 16 vCPUs (AMD EPYC, Intel Xeon)."]}